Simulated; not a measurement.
{"formula": "YNi4Sn", "space_group": "F-43m", "property": "orbital make-up of the electronic states", "method": {"name": "r²SCAN, with Löwdin's projections of the states", "program": "our DFT code", "known_error": "In our tests on 61 crystals, our DFT code and VASP agreed within 0.05 eV on a centre and 1 point on a share nine times in ten, but another choice of orbitals often changes a share by 10 to 60% of itself, and typically moves a centre by 0.1 eV, or by 0.3 for an early metal's d and 0.7 for a metal's p."}, "notes": ["Our DFT code projects the states on free atoms' orbitals, made orthogonal by Löwdin's method, and our own script averages over energy, so counts and shares are approximate.", "A shell's centre is the mean energy of the middle 80% of its filled states, over all its element's atoms, and its marks are the means around their 10% and 90% points. Its count includes its share of the bonds, so a formally empty shell has one too.", "Energies are from the Fermi level, and states are counted down to −12 eV, or −17 for Y 4d, Sn 5s and Sn 5p. A shell may have gaps between its marks, so its centre is a mean and needn't be a level. Weight in a distant band can pull a mark far out, and the centre too.", "Densities of states are of both spins, and are converged to about 5%, except beside narrow peaks and in dips. Those at the Fermi level are averaged over about 0.1 eV, so beside a steep edge they take in its tail.", "The rest of the states lies in shells that aren't named, such as most elements' outer s, or in no orbital, as between the atoms. Most metals' empty p shells aren't projected on, so their neighbours' counts and shares take in part of that weight.", "The d shell of Y is wide enough to take in part of the neighbours' states, so its weight in the filled states and at the Fermi level can be too high.", "These states are calculated without spin–orbit coupling, which would split Sn 5p."], "caution": "The crystal's structure or ground state is in some doubt; see the notes after the results.", "values": {"filled_shells": {"Y 4d": {"electrons_per_atom": 2.5, "centre_eV": -3.1, "lower_mark_eV": -6.6, "upper_mark_eV": -1.0}, "Ni 3d": {"electrons_per_atom": 8.9, "centre_eV": -1.87, "lower_mark_eV": -3.4, "upper_mark_eV": -0.7}, "Sn 5s": {"electrons_per_atom": 1.4, "centre_eV": -8.4, "lower_mark_eV": -9.6, "upper_mark_eV": -3.2}, "Sn 5p": {"electrons_per_atom": 2.9, "centre_eV": -3.96, "lower_mark_eV": -6.1, "upper_mark_eV": -1.1}}, "states_at_the_fermi_level_per_eV_per_atom": 0.82, "mean_states_per_eV_per_atom_in_ranges_from_the_fermi_level": {"−1.5 to 0 eV": 1.7, "−0.3 to 0 eV": 0.86, "0 to 0.3 eV": 0.87, "0 to 1.5 eV": 0.38}, "shares_at_the_fermi_level_percent": {"Ni 3d": 63, "Sn 5p": 14, "Y 4d": 7, "Sn 5s": 1, "the rest": 16}, "states_at_the_fermi_level_per_eV_per_atom_of_its_element": {"Y 4d": 0.33, "Ni 3d": 0.77, "Sn 5s": 0.04, "Sn 5p": 0.68}}, "structure": {"cell": {"a": 6.997}, "sites": [["Y", "4a", 0, 0, 0], ["Ni", "16e", 0.6242, 0.6242, 0.6242], ["Sn", "4c", 0.25, 0.25, 0.25]], "relaxed_in": "r²SCAN", "starting_structure": "a calculated one from the Open Quantum Materials Database"}, "ground_state": {"method": "r²SCAN", "program": "our DFT code", "energy_above_hull_meV_per_atom": 49, "magnetic_order": "none"}, "notes_on_the_results": {"notes": ["Within 1.5 eV of the Fermi level the density of states, per eV and atom and averaged over about 0.1 eV, is highest (3.26) at −1.10 eV. It stays above half of that from −1.33 to −0.68 eV. Within 1.5 eV of the Fermi level it is lowest (0.022) at +0.75 eV.", "The remaining notes are on the crystal's structure and ground state.", "Another structure of this formula, one built by analogy with a form of YNi₄Si, in space group Cmmm, lies 30 meV per atom below the crystal."]}, "run_times": {"this_property": ["Our DFT code, r²SCAN single point with density of states (6 atoms, 9×9×9 k-mesh, 16×16×16 k-mesh for the density of states): 20 s on 4 vCPUs (AMD EPYC)."]}}